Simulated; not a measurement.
{"formula": "ZnCo4S8", "space_group": "F-43m", "property": "band gap", "method": {"name": "HSE06, without phonons or spin–orbit coupling", "program": "dft", "known_error": "In our tests HSE06 closed several narrow gaps, of up to 0.3 eV, and an optical one of 0.75 eV. A zero can also be false where the real crystal has a lower symmetry."}, "notes": ["The calculation keeps the crystal's symmetry, so it could miss a gap that needs orbitals or charges to order, or atoms to pair."], "values": {"band_gap_eV": 0.0}, "structure": {"cell": {"a": 9.476}, "sites": [["Zn", "4a", 0, 0, 0], ["Co", "16e", 0.3776, 0.3776, 0.3776], ["S", "16e", 0.1389, 0.1389, 0.1389], ["S", "16e", 0.6122, 0.6122, 0.6122]], "relaxed_in": "r²SCAN", "starting_structure": "a calculated one from the Alexandria database"}, "ground_state": {"method": "r²SCAN", "program": "dft", "energy_above_hull_meV_per_atom": 81, "band_gap_eV": 0.0, "magnetic_order": "none"}, "run_times": {"this_property": ["HSE06 single point with band energies (13 atoms, 4×4×4 k-mesh, bands at 3 k-points): 25 s on 16 vCPUs (AMD EPYC).", "HSE06 single point (13 atoms, 4×4×4 k-mesh): 18 s on 16 vCPUs (AMD EPYC).", "Together these used 11 vCPU-minutes."]}}